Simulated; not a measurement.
{"formula": "ErRhGe", "space_group": "Pnma", "property": "electric field gradients and quadrupole couplings", "method": {"name": "r²SCAN", "program": "our DFT code", "known_error": "In our tests on 74 crystals, 83 quadrupole couplings of various elements lay typically 10% from the measured ones, and within 25% four times in five, though small ones can be far off."}, "notes": ["The gradients are for atoms at rest. Vzz is the tensor's principal value of largest size. A coupling is the size of eQVzz/h, for the isotope's tabulated quadrupole moment Q (Stone, IAEA, INDC(NDS)-0833, 2021).", "In our tests on five metals of lanthanides with 4f in the core, each relaxed in both codes, our DFT code's and VASP's gradients at atoms other than the lanthanide and Pt differed by up to a quarter, and small ones and their asymmetries by more.", "Any hyperfine field from the 4f moments of Er is left out.", "The remaining notes are on the crystal's structure and ground state.", "Er is calculated as trivalent, with its 4f electrons held in the core, so their moment and levels are left out. Its PAW file is pslibrary's, regenerated with an added f projector that was set by agreement with VASP."], "caution": "Some of these results are doubtful; see the notes after them.", "values": {"sites": {"Er": {"Vzz_1e21_V_per_m2": null}, "Rh": {"Vzz_1e21_V_per_m2": 5.3, "asymmetry": 0.48}, "Ge": {"Vzz_1e21_V_per_m2": 3.71, "asymmetry": 0.51, "Vzz_axis": "at 69° to its shortest bond (to Rh)", "isotope": "73Ge", "quadrupole_coupling_size_MHz": 17.6, "highest_NQR_line_MHz": 2.86}}}, "structure": {"cell": {"a": 6.843, "b": 4.263, "c": 7.486}, "sites": [["Er", "4c", 0.0032, 0.25, 0.1966], ["Rh", "4c", 0.1552, 0.25, 0.5674], ["Ge", "4c", 0.2872, 0.25, 0.8946]], "relaxed_in": "r²SCAN", "starting_structure": "a calculated one from the Materials Project"}, "ground_state": {"method": "r²SCAN", "program": "our DFT code", "energy_above_hull_meV_per_atom": 0, "magnetic_order_without_4f_moments": "none"}, "notes_on_the_results": {"notes": ["In 10²¹ V/m², Vzz comes out as +7.08 (asymmetry 0.94) at Er. That isn't given as a value, since the 4f electrons are frozen as a round shell, which leaves out their own gradient.", "By Löwdin's projections, Ge's p orbital along the axis of Vzz holds 1.00 electrons, and the two across it 1.04 each on average. These counts move charge from anions to cations, so they compare only between sites with like neighbours, and to about 0.03 electron. In our tests an imbalance of under 0.2 electron followed the gradient poorly.", "At Rh, a coarser mesh of k-points may change the gradient by up to a quarter, or by 0.04 × 10²¹ V/m² where it is small.", "Where the asymmetry is near 1, Vzz's sign and axis say little."]}, "run_times": {"this_property": ["Our DFT code, r²SCAN single point with electric field gradients (12 atoms, 896 k-points): 22 s on 16 vCPUs (AMD EPYC).", "Our DFT code, r²SCAN single point with electric field gradients (12 atoms, 400 k-points): 38 s on 4 vCPUs (AMD EPYC).", "Our DFT code, r²SCAN single point (12 atoms, 400 k-points): 53 s on 4 vCPUs (AMD EPYC).", "Together these used 12 vCPU-minutes."]}}